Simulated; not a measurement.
{"material": "amorphous PrScO₃ on GaN", "family": "amorphous insulators on GaN and silicon carbide", "design": {"channel": "GaN", "host": "Sc", "guest": "Pr", "share": 0.5, "nitrogen": 0}, "what": "one cell of amorphous PrScO₃", "formula": "Pr20Sc20O60", "method": "Quenched from the melt with the learned potential PET-MAD, which also gave the vibrations, and relaxed with its cell in r²SCAN (our DFT code). The gap with vibrations is from one snapshot, so its difference from the gap at rest is noisy. A gap is at Γ. It passes over one filled level for every 20 anions, and up to as many empty ones that are spread over fewer than ten atoms. The optical permittivity is from r²SCAN in VASP.", "check_against_measurements": {"summary": "Barriers for holes were compared with 18 photoemission values from three groups, mostly of simple oxides on GaN. A change of insulator within one group's values was 0.63 eV off, against 1.03 eV for predicting no change, but among the metal oxides alone it was hardly better than predicting no change. Barriers for electrons failed the same check (1.6 eV off, no better than no change), and oxynitrides, the interface's own dipole and the other properties are unchecked.", "properties": {"barrier for holes": {"bar": "missed, with an error in a change of 0.63 eV, where 0.5 was allowed and predicting no change gives 1.03", "least_change_taken_as_resolved": "0.65 eV"}}, "failed": {"barrier for electrons": "an error in a change of 1.63 eV, against a bar of 0.50 and 1.60 for predicting no change"}}, "known_limit": "Against 12 measured cases on GaN and SiC, ten of this method's conduction edges were within about 0.8 eV, as often high as low. MgO's was about 3 eV too low, and that of an oxide of Al and Ti 1.5 eV too high. So a change in the barrier for electrons between insulators was no better than predicting none. Where our DFT code holds a lanthanide's 4f shell in the core, it uses pslibrary's PAW files with an added f projector. That projector was set by agreement with VASP, so a repeat in VASP isn't wholly independent.", "caveats": ["The learned potential treated Pr as La. DFT has Pr with its 4f shell in the core, so the edges leave out any 4f levels.", "By our own rule, a cell is partly crystallised if its cations' strongest Bragg peak is over half a perfect crystal's. Glassy ones have 0.15 to 0.4 of it, and some lie between.", "The hybrid's gaps of these glasses can miss those of real films by about 2 eV either way. Silica's is 9.9 eV against a measured 8.9 (Afanas'ev and Stesmans, 2000), and MgO's barriers on GaN are 2.3 eV for holes and 0.1 for electrons, against a measured 1.2 and 2.8 (Supardan and colleagues, 2019)."], "quench_ps": 14.1, "partly_crystallised": false, "density_g_cm3": 5.152, "optical_permittivity_zz": 4.107, "gap_ev": {"r2scan": 4.067, "hse06": 5.022, "dielectric_dependent_pbe0": 5.705, "dielectric_dependent_pbe0_with_vibrations": 5.658}, "cations": {"Pr": {"anions_around": 6.3, "median_bond_angstrom": 2.437}, "Sc": {"anions_around": 5.7, "median_bond_angstrom": 2.094}}, "largest_force_left_ev_angstrom": 0.051, "structure_from_learned_potential": {"lattice_angstrom": [[11.512, 0.0, 0.0], [0.0, 11.512, 0.0], [0.0, 0.0, 11.512]], "sites_fractional": [["Pr", 0.9124, 0.0454, 0.2003], ["O", 0.7812, 0.1064, 0.6022], ["O", 0.0386, 0.174, 0.5237], ["Sc", 0.5046, 0.5862, 0.2804], ["Pr", 0.8692, 0.6029, 0.5521], ["Sc", 0.7758, 0.7336, 0.7999], ["Sc", 0.2415, 0.8935, 0.5864], ["Pr", 0.6308, 0.4136, 0.0057], ["O", 0.9904, 0.2747, 0.7845], ["O", 0.5257, 0.0931, 0.5528], ["O", 0.4083, 0.6252, 0.4436], ["Pr", 0.2718, 0.5856, 0.9974], ["O", 0.9604, 0.987, 0.0072], ["Sc", 0.4297, 0.0515, 0.694], ["O", 0.9956, 0.3162, 0.304], ["Sc", 0.3637, 0.3739, 0.245], ["Pr", 0.8641, 0.2809, 0.4735], ["O", 0.5321, 0.0359, 0.0685], ["Pr", 0.1559, 0.1968, 0.3551], ["Sc", 0.4518, 0.1571, 0.93], ["O", 0.1098, 0.0699, 0.2027], ["O", 0.4997, 0.2842, 0.1469], ["Sc", 0.3766, 0.3859, 0.7886], ["O", 0.9344, 0.8559, 0.2462], ["Sc", 0.5622, 0.9206, 0.227], ["Pr", 0.1059, 0.4952, 0.2607], ["O", 0.3139, 0.1384, 0.0442], ["O", 0.1466, 0.8639, 0.4339], ["Sc", 0.6653, 0.4975, 0.7243], ["Pr", 0.6872, 0.2189, 0.7365], ["Pr", 0.4619, 0.3207, 0.5058], ["O", 0.8767, 0.8549, 0.7326], ["Sc", 0.6785, 0.072, 0.4533], ["O", 0.994, 0.2707, 0.0307], ["Pr", 0.1592, 0.188, 0.6951], ["Pr", 0.1731, 0.9783, 0.0313], ["O", 0.0721, 0.5448, 0.0424], ["Pr", 0.9412, 0.4448, 0.8887], ["O", 0.5595, 0.0714, 0.8187], ["O", 0.773, 0.3809, 0.298], ["Pr", 0.9333, 0.9791, 0.5647], ["O", 0.6204, 0.5747, 0.1415], ["O", 0.103, 0.9617, 0.6792], ["O", 0.901, 0.6361, 0.2638], ["O", 0.3574, 0.5421, 0.1888], ["Sc", 0.6296, 0.7072, 0.0193], ["Sc", 0.0307, 0.755, 0.3674], ["O", 0.7854, 0.4306, 0.6006], ["O", 0.353, 0.1777, 0.7836], ["O", 0.6976, 0.847, 0.144], ["O", 0.1495, 0.7795, 0.963], ["O", 0.8138, 0.7044, 0.9693], ["Sc", 0.6345, 0.2658, 0.2721], ["O", 0.658, 0.2481, 0.4461], ["O", 0.6185, 0.5833, 0.8798], ["Sc", 0.4092, 0.0429, 0.426], ["Pr", 0.3042, 0.7878, 0.3097], ["O", 0.287, 0.3653, 0.6375], ["O", 0.921, 0.6143, 0.7515], ["O", 0.8265, 0.4559, 0.0802], ["O", 0.3647, 0.899, 0.7267], ["O", 0.3517, 0.5619, 0.8005], ["O", 0.6599, 0.8965, 0.3908], ["O", 0.7496, 0.3915, 0.84], ["O", 0.4994, 0.7628, 0.2716], ["O", 0.6365, 0.8212, 0.8718], ["Sc", 0.96, 0.1488, 0.9091], ["O", 0.8439, 0.081, 0.3861], ["Pr", 0.6993, 0.9868, 0.9628], ["Pr", 0.9764, 0.7261, 0.0804], ["O", 0.8825, 0.7912, 0.4654], ["Pr", 0.4587, 0.7339, 0.8032], ["O", 0.3939, 0.8749, 0.4789], ["Pr", 0.2447, 0.5512, 0.5544], ["O", 0.6783, 0.6652, 0.6548], ["O", 0.137, 0.7023, 0.2339], ["O", 0.685, 0.6409, 0.3692], ["Sc", 0.1829, 0.2633, 0.0169], ["O", 0.5674, 0.0886, 0.304], ["O", 0.2099, 0.3287, 0.1741], ["Sc", 0.4245, 0.1251, 0.1807], ["O", 0.5332, 0.3991, 0.6739], ["O", 0.2005, 0.7289, 0.6458], ["O", 0.7592, 0.1982, 0.1531], ["O", 0.1346, 0.1213, 0.9017], ["Sc", 0.8825, 0.317, 0.163], ["O", 0.3644, 0.2021, 0.3394], ["O", 0.2926, 0.076, 0.554], ["Pr", 0.5586, 0.7512, 0.4953], ["O", 0.5109, 0.3105, 0.8904], ["O", 0.2534, 0.3827, 0.9206], ["Pr", 0.0632, 0.7831, 0.7769], ["O", 0.0606, 0.5923, 0.4549], ["O", 0.7898, 0.1371, 0.8785], ["O", 0.5177, 0.4145, 0.3354], ["Sc", 0.7829, 0.7904, 0.3146], ["O", 0.4463, 0.7201, 0.9939], ["O", 0.3753, 0.97, 0.2548], ["Sc", 0.7647, 0.5383, 0.2381], ["O", 0.2532, 0.4144, 0.3879]]}, "structure_after_r2scan": {"lattice_angstrom": [[11.447, 0.193, -0.038], [0.193, 11.54, -0.014], [-0.038, -0.014, 11.417]], "sites_fractional": [["Pr", 0.917, 0.0455, 0.2011], ["O", 0.7813, 0.1108, 0.6029], ["O", 0.0374, 0.1743, 0.5246], ["Sc", 0.4964, 0.5817, 0.2754], ["Pr", 0.8716, 0.605, 0.5485], ["Sc", 0.7763, 0.7338, 0.7963], ["Sc", 0.2422, 0.8949, 0.5909], ["Pr", 0.633, 0.414, 0.0023], ["O", 0.9924, 0.2801, 0.7888], ["O", 0.5234, 0.1003, 0.5538], ["O", 0.4031, 0.6277, 0.4408], ["Pr", 0.2669, 0.5872, 0.9945], ["O", 0.9628, 0.9784, 0.0086], ["Sc", 0.4311, 0.0506, 0.6952], ["O", 0.9935, 0.3269, 0.3099], ["Sc", 0.3606, 0.3718, 0.241], ["Pr", 0.8589, 0.2805, 0.4739], ["O", 0.5357, 0.0313, 0.0684], ["Pr", 0.1553, 0.2047, 0.3582], ["Sc", 0.4547, 0.1562, 0.9326], ["O", 0.1117, 0.0745, 0.2063], ["O", 0.4987, 0.2811, 0.1422], ["Sc", 0.3753, 0.3832, 0.7879], ["O", 0.9352, 0.8557, 0.2475], ["Sc", 0.5623, 0.917, 0.226], ["Pr", 0.1041, 0.5001, 0.2592], ["O", 0.314, 0.1369, 0.0431], ["O", 0.1461, 0.8663, 0.4378], ["Sc", 0.6659, 0.4944, 0.7183], ["Pr", 0.6796, 0.217, 0.7407], ["Pr", 0.4559, 0.3171, 0.5027], ["O", 0.8701, 0.8605, 0.7347], ["Sc", 0.6785, 0.072, 0.4535], ["O", 0.9941, 0.2698, 0.0328], ["Pr", 0.1584, 0.1872, 0.697], ["Pr", 0.1748, 0.9789, 0.0333], ["O", 0.069, 0.5474, 0.0426], ["Pr", 0.9394, 0.4517, 0.8943], ["O", 0.562, 0.0679, 0.819], ["O", 0.7676, 0.3832, 0.2962], ["Pr", 0.9348, 0.9819, 0.5641], ["O", 0.6184, 0.5715, 0.1414], ["O", 0.1032, 0.9664, 0.6842], ["O", 0.9075, 0.6343, 0.2599], ["O", 0.3527, 0.5396, 0.1826], ["Sc", 0.6266, 0.7045, 0.0176], ["Sc", 0.0349, 0.7569, 0.3699], ["O", 0.7885, 0.4332, 0.5956], ["O", 0.3528, 0.1778, 0.7858], ["O", 0.7, 0.8407, 0.143], ["O", 0.1502, 0.7787, 0.9633], ["O", 0.8165, 0.698, 0.9653], ["Sc", 0.6337, 0.2661, 0.2696], ["O", 0.6552, 0.2469, 0.4437], ["O", 0.6155, 0.5802, 0.8789], ["Sc", 0.4089, 0.0427, 0.4273], ["Pr", 0.3059, 0.792, 0.3142], ["O", 0.2835, 0.3628, 0.6364], ["O", 0.928, 0.6172, 0.7485], ["O", 0.8261, 0.4538, 0.0782], ["O", 0.3695, 0.8994, 0.7283], ["O", 0.3486, 0.5591, 0.7959], ["O", 0.6579, 0.8956, 0.3918], ["O", 0.7502, 0.3903, 0.8365], ["O", 0.5033, 0.7585, 0.2721], ["O", 0.6328, 0.8169, 0.8708], ["Sc", 0.9587, 0.1533, 0.9074], ["O", 0.8435, 0.076, 0.3871], ["Pr", 0.7024, 0.9799, 0.9605], ["Pr", 0.977, 0.7342, 0.0806], ["O", 0.886, 0.7953, 0.4683], ["Pr", 0.4559, 0.7285, 0.8026], ["O", 0.3963, 0.8777, 0.4827], ["Pr", 0.2454, 0.5519, 0.5554], ["O", 0.6747, 0.6657, 0.6546], ["O", 0.1418, 0.7051, 0.2352], ["O", 0.6994, 0.642, 0.3746], ["Sc", 0.1817, 0.2638, 0.015], ["O", 0.5677, 0.0874, 0.3027], ["O", 0.2054, 0.3294, 0.174], ["Sc", 0.4255, 0.1232, 0.1809], ["O", 0.5356, 0.3938, 0.6719], ["O", 0.2034, 0.7324, 0.6492], ["O", 0.7649, 0.197, 0.1567], ["O", 0.1338, 0.1188, 0.9003], ["Sc", 0.8839, 0.3169, 0.1658], ["O", 0.3638, 0.2013, 0.3387], ["O", 0.29, 0.0784, 0.5538], ["Pr", 0.5613, 0.7475, 0.4909], ["O", 0.5142, 0.3061, 0.8882], ["O", 0.2526, 0.3844, 0.9214], ["Pr", 0.0607, 0.7879, 0.7779], ["O", 0.0624, 0.5932, 0.4576], ["O", 0.7885, 0.137, 0.8855], ["O", 0.5131, 0.4133, 0.3331], ["Sc", 0.7858, 0.7914, 0.3159], ["O", 0.4423, 0.7181, 0.9955], ["O", 0.3754, 0.9688, 0.2529], ["Sc", 0.7672, 0.5407, 0.2363], ["O", 0.2561, 0.414, 0.3884]]}, "run_times": ["r²SCAN and HSE06 on the channel's crystal in our DFT code (4 atoms): 11 s on 16 vCPUs (Intel Xeon).", "melt, quench and vibrations of the glass with PET-MAD, 6 runs (100 atoms): 1,137 to 1,873 s each on 4 vCPUs (AMD EPYC).", "r²SCAN relaxation of the glass in our DFT code, 6 runs (100 atoms): 217 to 840 s each on 16 vCPUs (Intel Xeon).", "levels of the glass in our DFT code, once with HSE06 and twice with dielectric-dependent PBE0, 6 runs (100 atoms): 319 to 1,586 s each on 16 vCPUs (Intel Xeon).", "melt and quench of the insulator on the channel with PET-MAD, 10 runs (282 atoms): 1,145 to 1,337 s each on 16 vCPUs (AMD EPYC).", "r²SCAN relaxation of the stack in our DFT code, 10 runs (372 atoms): 489 to 1,233 s each on 16 vCPUs (Intel Xeon)."]}